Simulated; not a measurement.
{"property": "how strain changes a hop's barrier", "host": "zircon-type ZrSiO4", "formula": "ZrSiO4", "defect": "an interstitial Mn", "symbol": "Mn_i", "method": "Plane-wave PAW DFT, in a supercell of 180 sites with one k-point away from Γ, Gaussian smearing of 0.01 eV and no symmetry, at 0 K and without vibrations, dispersion or spin–orbit coupling. The starts are the lowest form and the highest saddle of the lowest path for long-range travel that a search with elastic bands had found in r²SCAN, without strain and with an older build. r²SCAN relaxed the atoms to 0.005 eV/Å without strain, and to 0.01 at each strain of the series. The saddle, to twice those forces, came from a minimum-mode search that tested its curvature and order once but not its ends, and was mostly followed by relaxations across that mode and our own Newton steps along it. HSE06 and PBEsol each moved the atoms again, without strain. Each method has its own lattice and elastic constants, and its cutoff's middle is 570 eV in r²SCAN, 510 eV in HSE06 and 510 eV in PBEsol. Each relaxed cell was searched for lower electronic states, with an open shell's net spin held. A strained one starts from the unstrained structure and magnetic order, so another form may come lower under strain. Dipoles come from the stress less the perfect supercell's, averaged over the defect's own symmetry.", "known_error": "This kind missed its check against measurements. The main methods missed five measured migration volumes, all small, by 93% of their mean size on average. Only one was in a host with a gap, germanium, where r²SCAN has the right sign but over twice the size. No saddle's anisotropy was checked. A migration volume can depend on the supercell's size, mostly in oxides and Ge. In r²SCAN a larger supercell changed 13 of 77 migration volumes by over 10% and 0.5 Å³, with a median of 19% among those. Ten of them were among the 32 in oxides, and two among the five in Ge.", "definitions": "Strain and stress are positive in tension. The conventional cell's a lies along x and its b in the plane of x and y, and tensors are listed as xx, yy, zz, yz, xz and xy. The elastic dipole is minus the formation energy's slope in the strain, with the atoms' chemical potentials fixed. The relaxation volume is that energy's slope in the pressure, where 1 Å³ is 6.24 meV/GPa. It's the crystal's change of volume at a fixed number of sites. An atom's listed neighbours are only its nearest, and may leave out bonds that are over about a tenth longer. The barrier is the saddle's energy over the lowest form's, which needn't lie beside it, and leaves out the defect's formation. The migration dipole is the saddle's less the mean over the lowest form's orientations, and a positive migration volume means that pressure raises the barrier. Under biaxial strain the crystal is a film on the named plane with a free face, and under uniaxial stress a bar along the named direction with free sides, both by linear elasticity. Slopes are for the printed orientation under each equivalent plane or direction. The series takes at each sign the one that lowers the energy most, as if the defect could turn, and does so for the form and the saddle separately, so it gives the easiest copy of this hop, which needn't be enough for long-range travel. The barrier's slopes hold only while a strain splits the lowest form's orientations by less than kT.", "notes": ["This charge needn't be the stable one at a given Fermi level.", "In PBEsol the saddle's structure lies level with the lowest form or below it, so there the hop's values are only differences between these two structures.", "Without strain, one such path runs only along one line, or any equivalent one, and the search found none as low that spreads further.", "All the methods share a supercell and k-point that needn't have the host's symmetry. Where an unpaired electron has nearly equal orbitals to choose from, that can pick one or turn the dipole.", "The test that the saddle is of first order didn't settle."], "host_crystal": {"space_group": "I4_1/amd", "a_b_c_Å": {"r²SCAN": [6.623, 6.623, 5.988], "HSE06": [6.616, 6.616, 5.966], "PBEsol": [6.616, 6.616, 5.976]}, "volume_per_atom_Å3": {"r²SCAN": 10.94, "HSE06": 10.88, "PBEsol": 10.9}, "bulk_modulus_GPa": {"r²SCAN": 223, "HSE06": 223, "PBEsol": 217}, "elastic_constants_in_r²SCAN_GPa": {"C11": 417, "C12": 66, "C13": 154, "C33": 480, "C44": 110, "C66": 49}, "band_gap_eV": {"r²SCAN": 5.24, "HSE06": 6.49, "PBEsol": 4.7}, "gap_under_pressure_meV_per_GPa": {"r²SCAN": 27.6, "HSE06": 27.5, "PBEsol": 25.8}}, "lowest_form": {"charge": 0, "net_spin_μB": 3, "structure_in_r²SCAN": {"point_group_within_0.04_Å": "2", "in_words": "One Mn lies between the sites, with 4 O at 2.04 to 2.10 Å, 2 Zr at 2.54 Å and 2 Si at 2.65 to 2.66 Å. The largest moments, in μB, are 3.44 on Mn, -0.32 on Zr and -0.32 on Zr.", "nearest_atoms_Å": ["Mn 0.00 0.00 0.00", "O -0.60 -1.93 0.28", "O -0.60 1.93 -0.30", "O 1.67 0.47 1.18", "O 1.66 -0.47 -1.20", "Zr 1.67 -1.75 0.77", "Zr 1.67 1.74 -0.80", "Si -1.83 -1.77 -0.77", "Si -1.84 1.76 0.75"]}, "Bader_charges_and_volumes_in_r²SCAN": "Mn +0.97 e and 9.8 Å³; the perfect host's O -1.52 e and 13.3 Å³; the perfect host's Si +3.32 e and 2.8 Å³; the perfect host's Zr +2.77 e and 9.6 Å³", "elastic_dipole_eV": {"r²SCAN": [17.9, 21.3, 12.4, 1.0, 0.0, 0.0], "HSE06": [20.1, 23.5, 13.9, 1.2, 0.0, 0.0], "PBEsol": [12.7, 17.4, 10.0, 0.6, 0.1, -0.1]}, "relaxation_volume_Å3": {"r²SCAN": 13.0, "HSE06": 14.5, "PBEsol": 10.3}}, "saddle": {"charge": 0, "net_spin_μB": 3, "structure_in_r²SCAN": {"point_group_within_0.04_Å": "1", "in_words": "One Mn lies between the sites, with 4 O at 2.00 to 2.13 Å, 1 Zr at 2.51 Å, 1 Si at 2.54 Å and 2 Zr at 2.81 to 2.82 Å. The largest moments, in μB, are 3.37 on Mn, -0.30 on Zr, -0.14 on Zr and -0.13 on Zr.", "nearest_atoms_Å": ["Mn 0.00 0.00 0.00", "O 1.90 0.46 -0.46", "O -0.46 -1.88 0.52", "O -1.80 0.51 -1.00", "O -0.52 1.78 1.06", "Zr 1.77 -1.78 0.03", "Si -1.80 1.79 0.03", "Zr -1.68 -1.71 -1.46", "Zr 1.70 1.66 1.52"]}, "Bader_charges_and_volumes_in_r²SCAN": "Mn +0.91 e and 10.2 Å³", "elastic_dipole_eV": {"r²SCAN": [18.7, 18.3, 11.7, -2.0, -2.0, -1.4], "HSE06": [20.6, 18.6, 12.5, -2.3, -2.0, -1.2], "PBEsol": [15.5, 13.2, 9.9, -1.4, -1.7, -1.8]}, "relaxation_volume_Å3": {"r²SCAN": 12.2, "HSE06": 13.1, "PBEsol": 9.9}}, "hop": {"largest_moves_between_its_ends": "Mn by (-0.1, -0.1, -1.5) Å", "barrier_eV": {"r²SCAN": 0.09, "HSE06": 0.2, "PBEsol": 0.0}, "migration_dipole_eV": {"r²SCAN": [-0.9, -1.3, -0.7, -2.0, -2.0, -1.4], "HSE06": [-1.2, -3.2, -1.4, -2.3, -2.0, -1.2], "PBEsol": [0.5, -1.9, -0.1, -1.4, -1.7, -1.8]}, "migration_volume_Å3": {"r²SCAN": -0.7, "HSE06": -1.5, "PBEsol": -0.4}, "slopes_of_the_barrier": {"meV_per_%_of_biaxial_strain": {"(0 0 1)": {"r²SCAN": 18, "HSE06": 35, "PBEsol": 13}}, "meV_per_%_of_strain_under_uniaxial_stress": {"[1 0 0]": {"r²SCAN": 6, "HSE06": 6, "PBEsol": -6}, "[0 1 0]": {"r²SCAN": 10, "HSE06": 28, "PBEsol": 19}}}, "classical_rates_with_an_assumed_prefactor_of_1e13_per_s": {"at_400_°C": "A method's barrier is under 3 kT, so such a rate doesn't apply."}}, "agreement_of_the_methods": "Each of the defect's volumes and slopes has 3 methods. Of the 5 that aren't close to zero, they agree on every sign, and their range is a median 63% of the largest size.", "series_in_r²SCAN": {"hydrostatic_pressure": {"volume_change_%": [-1.5, 0.0, 1.5], "pressure_GPa": [3.48, 0.0, -3.21], "lowest_form": {"change_in_formation_energy_meV": [270, 0, -273], "mean_distance_from_Mn_to_its_4_nearest_O_Å": [2.07, 2.07, 2.07]}, "saddle": {"change_in_formation_energy_meV": [254, 0, -257], "mean_distance_from_Mn_to_its_4_nearest_O_Å": [2.061, 2.065, 2.07]}, "barrier_eV": [0.075, 0.09, 0.106]}, "biaxial_strain_on_(0 0 1)": {"strain_%": [-2.0, -1.0, 0.0, 1.0, 2.0], "stress_GPa": [-8.51, -4.05, 0.0, 3.64, 6.89], "volume_change_per_unit_strain": 1.36, "lowest_form": {"change_in_formation_energy_meV": [622, 312, 0, -312, -622], "mean_distance_from_Mn_to_its_4_nearest_O_Å": [2.069, 2.069, 2.07, 2.071, 2.072]}, "saddle": {"change_in_formation_energy_meV": [580, 293, 0, -296, -592], "mean_distance_from_Mn_to_its_4_nearest_O_Å": [2.062, 2.058, 2.065, 2.073, 2.081]}, "barrier_eV": [0.048, 0.072, 0.09, 0.107, 0.12]}, "uniaxial_stress_along_[1 0 0]_unless_another_is_named": {"strain_%": [-1.0, 0.0, 1.0], "stress_GPa": [-3.81, 0.0, 3.53], "volume_change_per_unit_strain": 0.65, "lowest_form": {"direction": ["[1 0 0]", null, "[0 1 0]"], "change_in_formation_energy_meV": [126, 0, -167], "mean_distance_from_Mn_to_its_4_nearest_O_Å": [2.072, 2.07, 2.073]}, "saddle": {"direction": ["[0 1 0]", null, "[1 0 0]"], "change_in_formation_energy_meV": [122, 0, -152], "mean_distance_from_Mn_to_its_4_nearest_O_Å": [2.074, 2.065, 2.077]}, "barrier_eV": [0.086, 0.09, 0.105]}}, "run_times": ["r²SCAN relaxation and search for lower states of the perfect supercell, in the DFT code (180 atoms): 416 s on 8 vCPUs (AMD EPYC).", "r²SCAN relaxation and search for lower states, in the DFT code (181 atoms): 450 s on 8 vCPUs (AMD EPYC 9755).", "r²SCAN relaxations and searches for lower states under strain of the perfect supercell, in the DFT code, 4 runs (180 atoms): 612 to 976 s each on 8 vCPUs (AMD EPYC).", "r²SCAN relaxations and searches for lower states under strain, in the DFT code (181 atoms): 3,652 s on 8 vCPUs (AMD EPYC 9755).", "r²SCAN saddle search and search for lower states, in the DFT code (181 atoms): 7,370 s on 8 vCPUs (AMD EPYC 9755).", "r²SCAN saddle searches and searches for lower states under strain, in the DFT code (181 atoms): 4,980 s on 8 vCPUs (AMD EPYC 9755).", "HSE06 relaxation and search for lower states of the perfect supercell, in the DFT code (180 atoms): 40 s on one H100.", "HSE06 relaxation and search for lower states, in the DFT code (181 atoms): 40 s on one H100.", "HSE06 saddle search and search for lower states, in the DFT code (181 atoms): 291 s on one H100.", "PBEsol relaxation and search for lower states of the perfect supercell, in the DFT code (180 atoms): 130 s on 8 vCPUs (AMD EPYC).", "PBEsol relaxation and search for lower states, in the DFT code (181 atoms): 353 s on 8 vCPUs (AMD EPYC 9755).", "PBEsol saddle search and search for lower states, in the DFT code (181 atoms): 332 s on 8 vCPUs (AMD EPYC 9755)."]}